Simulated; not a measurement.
{"formula": "LuYO2(O2)", "space_group": "Cm", "property": "band gap", "method": {"name": "HSE06, without phonons or spin–orbit coupling, but for the values that name the coupling", "program": "dft"}, "notes": ["HSE06's band edges were sought on its k-mesh, at points where the ground state's bands lie at or near their edges, and where its own levels pointed to a narrower gap. So a place that symmetry doesn't fix is usually taken from those bands, and is only rough.", "Coordinates of k are in the reciprocal axes of the conventional cell."], "structure": {"cell": {"a": 6.77, "b": 3.65, "c": 6.103, "beta": 96.04}, "sites": [["Lu", "2a", 0, 0, 0], ["Y", "2a", 0.3635, 0, 0.457], ["O", "2a", 0.0346, 0, 0.3693], ["O", "2a", 0.327, 0, 0.0773], ["O", "2a", 0.5872, 0, 0.7842], ["O", "2a", 0.7745, 0, 0.6817]], "relaxed_in": "r²SCAN", "starting_structure": "a calculated one from the Alexandria database"}, "values": {"band_gap_eV": 5.85, "gap_type": "indirect", "valence_top_at": "near k = (0.95, 0, 0.12)", "conduction_bottom_at": "near k = (1, 0.2, −0.33)", "least_direct_gap_eV": 5.94, "least_direct_gap_at": "near k = (0.95, 0, 0.12)", "band_gap_with_spin_orbit_eV": 5.8}, "ground_state": {"method": "r²SCAN", "program": "dft", "energy_above_hull_meV_per_atom": 17, "band_gap_eV": 4.37, "magnetic_order": "none"}, "notes_on_the_results": {"notes": ["The gap with spin–orbit coupling is HSE06's, less the 0.05 eV that the coupling takes from the gap in r²SCAN on this structure."], "on_the_method": {"known_error": "In our tests on crystals other than halides to which it gave 4 to 6 eV, HSE06 missed 14 measured band gaps by 0.4 eV on average, nearly always too narrow, and 28 edges of absorption by as much, either way."}}, "run_times": {"this_property": ["HSE06 single point with band energies (6 atoms, 75 k-points, bands at 11 k-points): 13 s on 16 vCPUs (Intel Xeon).", "r²SCAN+SOC single point with band energies (6 atoms, 128 k-points, with a search for the band edges over many further k-points): 13 s on 16 vCPUs (AMD EPYC).", "Together these used 6.9 vCPU-minutes.", "Of these, the runs added for a study of the band edges with spin–orbit coupling (methods run: r²SCAN+SOC) used 3.5 vCPU-minutes.", "A calculation may also rest on runs that weren't added for it."]}}